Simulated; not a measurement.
{"formula": "Rb2RuO4", "space_group": "Pnma", "property": "Bader charges", "method": {"name": "r²SCAN, with Bader's analysis of the density", "program": "our DFT code", "known_error": "In our tests on over 100 crystals, our DFT code's and VASP's mean charges of an element differed by 0.01 e in the median, and by about 0.3 e at most, in perchlorates, where our DFT code's match a calculation with all the electrons."}, "notes": ["A Bader charge is not an oxidation state: in a salt it's usually smaller, and in an alloy it also counts how the atoms share the space.", "Our own script averages the atoms' charges, and gives any maximum of the density on a bond between two like atoms of a non-metal or metalloid to those atoms.", "The remaining notes are on the crystal's structure and ground state.", "r²SCAN can choose the wrong magnetic order, or give one to a crystal that really has none."], "caution": "The crystal's structure or ground state is in some doubt; see the notes after the results.", "structure": {"cell": {"a": 8.098, "b": 6.219, "c": 11.041}, "sites": [["Rb", "4c", 0.007, 0.25, 0.2045], ["Rb", "4c", 0.342, 0.25, 0.9203], ["Ru", "4c", 0.2811, 0.25, 0.5778], ["O", "4c", 0.1956, 0.25, 0.4291], ["O", "4c", 0.4984, 0.25, 0.5758], ["O", "8d", 0.2024, 0.0182, 0.6513]], "relaxed_in": "r²SCAN", "starting_structure": "a calculated one from the Materials Project"}, "values": {"mean_charges_e": {"Rb": 0.88, "Ru": 2.04, "O": -0.95}, "mean_basin_volumes_Å3": {"Rb": 26.0, "Ru": 12.6, "O": 18.6}}, "ground_state": {"method": "r²SCAN", "program": "our DFT code", "energy_above_hull_meV_per_atom": 0, "magnetic_order": "antiferromagnetic"}, "notes_on_the_results": {"notes": ["The remaining notes are on the crystal's structure and ground state.", "Learned potentials relaxed some other structures of this formula and put them higher, and DFT didn't calculate them, so one may still be lower.", "Without a U, the gap in r²SCAN of a compound with moments on an open d shell can be several times too narrow.", "The ground state leaves out spin–orbit coupling, which is strong on Ru, and can change or remove the moments, and with them the order and any gap."]}, "run_times": {"this_property": ["Our DFT code, r²SCAN single point with Bader charges (56 atoms, 48 k-points, spin-polarised): 81 s on 16 vCPUs (AMD EPYC)."]}}